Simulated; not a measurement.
{"fragment": "CHC(C)C", "formula": "C4H", "face": "Ru(10-15)", "about": "Part of a network of reactions for the thermal atomic layer deposition of Ru on itself. The slab was cut from the crystal at rev-vdW-DF2's lattice (a = 2.711, c = 4.276 Å), and is 7.2 Å thick, with its lowest 50% of atoms held. It has narrow (0001) terraces, between steps of both close-packed sorts. In rev-vdW-DF2's tests of this slab with Cl, CO and an adatom, a finer k-mesh than the energies' moved an energy of adsorption by up to 0.01 eV (0.6%), a wider cell (where the site was the same) by 0.01 eV (0.6%), and more held layers by 0.13 eV (7.0%), where the percentages are of those energies' mean size.", "method": "Plane-wave PAW DFT. rev-vdW-DF2 made the structures and vibrations, from starts that learned potentials proposed, and r²SCAN+rVV10, optB88-vdW and RPBE are single points on those structures. optB88-vdW is close kin to rev-vdW-DF2, so their agreement shows little, and RPBE has no dispersion, so it binds large fragments too weakly. A star marks what is adsorbed. Each fragment is alone in its cell on a clean face, where a film that grows is crowded and rough. Energies are electronic, with no zero-point energy unless they say so. The slab is Ru80, with its lowest 40 atoms held, in a cell of 1.35 nm² by 22.5 Å, with a dipole correction. Its k-mesh is 2×2 shifted for structures and 3×3 for energies, which are extrapolated from a Gaussian smearing of 0.2 eV. Each energy had a search for lower electronic states. rev-vdW-DF2's also tested for a magnet, and the other methods have spin only where it found one. Free molecules and solids were relaxed in rev-vdW-DF2 too, in cells and meshes of their own, and each method has one cutoff for them and the slab. Atoms count as bonded within 1.22 times the sum of their covalent radii plus 0.1 Å, and hollows of different stacking aren't told apart. Wavenumbers are with the slab held still, so by the reduced mass the stretch of a bond to one of its atoms is too low, by up to about half where that atom is much the lighter.", "search": "The learned potential PET-MAD relaxed 112 starts, which were made by docking it at random sites. It then tried 64 changes to the lowest. Another learned potential relaxed 144 more starts. DFT relaxed 5 of the proposed structures.", "known_errors": ["Against 9 binding energies of H, O and small molecules on Ru, Rh and Ir, derived from measurements, the mean absolute error was 0.33 eV (29% of the mean size) in rev-vdW-DF2, 0.49 (43%) in r²SCAN+rVV10, 0.33 (29%) in optB88-vdW and 0.29 (25%) in RPBE. In rev-vdW-DF2, all of them were too strong. RPBE's error is mostly that of NH₃ and two alkanes, which it binds too weakly or not at all. In rev-vdW-DF2, 7 differences between them of over 0.2 eV (0.61 on average) were 25% off, and 100% had the right sign. So rev-vdW-DF2 missed our pass mark (0.2 eV and 25%, with differences under 50% off and 85% right in sign). Trends between faces are barely tested. No measured case had a halogen, a precursor or a large ligand, or was on Mo or a compound.", "A random 75 early fragments were searched again, about three times as hard and from another seed. In rev-vdW-DF2 that found a state over 0.1 eV lower (3% of a mean formation energy) in 6 of them, by at most 0.8 eV. The larger ones among them had had about 50 to 65 starts on PET-MAD, where later ones have 112."], "first_starts_that_became_something_else_on_PET-MAD": {"CCHCC*": 9, "CHCCC*": 4, "cyclo[C(CH)CC]*": 4, "cyclo[C(C)CCH]*": 3, "others": 2}, "formation_energy_eV": {"reaction": "4 CH4(g) → CHC(C)C* + 7.5 H2(g)", "rev-vdW-DF2": 5.12, "r²SCAN+rVV10": 5.61, "optB88-vdW": 5.34, "RPBE": 6.56, "range": "1.44 eV, 25% of their mean size (0.49 eV without RPBE)", "signs": "agree"}, "in_rev-vdW-DF2": {"bonded": "C to 3 Ru; C to 2 Ru (×2); C to 4 Ru", "bonds_to_the_slab_Å": {"C1–Ru(s)": [1.98, 2.03, 2.18], "C2–Ru(s)": [2.24, 2.44], "C3–Ru(s)": [2.02, 2.14, 2.31, 2.35], "C4–Ru(s)": [2.0, 2.27]}, "own_bonds_Å": {"C1–C2": 1.44, "C2–C3": 1.47, "C2–C4": 1.51, "C4–H5": 1.1}, "bader_charge_e": -1.34, "bader_charges_e": {"C1": -0.48, "C2": -0.05, "C3": -0.52, "C4": -0.36, "H5": 0.07}, "work_function_eV": {"clean": 4.87, "with_it": 4.86}, "d_band_centre_of_the_bonded_atoms_when_clean_eV": -1.44, "largest_move_of_a_slab_atom_Å": 0.24, "wavenumbers_cm-1": "204 272 312 385 407 498 504 557 578 620 865 966 1058 1171 2992", "poses_and_their_eV_above_it_on_the_structures_mesh": [["C to 3 Ru; C to 2 Ru (×2); C to 4 Ru", 0.0], ["C to 3 Ru; C to 2 Ru; C to 4 Ru; C to 1 Ru", 0.02], ["C to 3 Ru (×2); C to 2 Ru; C to 1 Ru", 0.07], ["C to 4 Ru (×2); C to 1 Ru; C to 2 Ru", 0.22]], "structure_Å": "C1 0.00 0.00 0.31; C2 1.33 0.37 0.71; C3 1.72 1.70 0.21; C4 2.45 -0.53 1.16; H5 2.59 -0.69 2.24; Ru(s) 1.16 0.21 -1.52; Ru(s) -1.27 1.25 -0.65; Ru(s) -0.97 -1.44 -0.65; Ru(s) 3.61 0.43 -0.15; Ru(s) 0.86 2.87 -1.37; Ru(s) 3.12 3.12 -0.09; Ru(s) 3.52 -2.14 -0.04"}, "run_times": ["a search for a fragment's poses with the learned potential PET-MAD (85 atoms): 632 s on 16 vCPUs (Intel Xeon).", "relaxations with a learned potential, and not DFT (85 atoms): 14 s on one shared H100.", "rev-vdW-DF2 relaxation of a slab, 6 runs (80 to 85 atoms): 45 to 221 s each on 16 vCPUs (AMD EPYC, Intel Xeon).", "rev-vdW-DF2 single point on a slab, with a search for lower electronic states, 4 runs (80 to 85 atoms): 29 to 1,167 s each on 16 vCPUs (AMD EPYC, Intel Xeon).", "r²SCAN+rVV10 single point on a slab, with a search for lower electronic states, 2 runs (80 to 85 atoms): 156 to 241 s each on 16 vCPUs (AMD EPYC).", "optB88-vdW single point on a slab, with a search for lower electronic states, 2 runs (80 to 85 atoms): 54 to 153 s each on 16 vCPUs (AMD EPYC, Intel Xeon).", "RPBE single point on a slab, with a search for lower electronic states, 2 runs (80 to 85 atoms): 37 to 113 s each on 16 vCPUs (AMD EPYC, Intel Xeon).", "rev-vdW-DF2 force constants of an adsorbate by finite differences in the DFT code (85 atoms): 1,157 s on 16 vCPUs (Intel Xeon)."]}